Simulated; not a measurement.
{"series": "Adatoms on Si(100)-(2×1), with one Cl on each dimer atom", "what_changes": "the adatom", "about": "These values are gathered from the members' own records, and the series may have further members that aren't given here. A pair of members is compared in the methods that have both. The methods disagree on it if two put it in opposite orders, each by more than any stated margin, and it's otherwise too close to tell if one is within that margin. Signs are counted likewise. A percentage is null where the mean size is within the margin. Agreement between methods doesn't show that they're right.", "quantities": [{"quantity": "barrier for hopping, in the easiest direction, in eV", "methods_and_checks": ["Plane-wave PAW in the DFT code. Sites and paths were searched on a learned potential that was corrected to each member's first method, and were converged in every semilocal one, while any hybrid's values are single points. A barrier for hopping is the highest saddle on the lowest route that was found from the adatom's lowest site to a copy of it, less that site's energy. On flat faces, mostly of metals, r²SCAN+rVV10's barriers have a median error of 26% against 87 measurements, which misses our mark of 20%. Only 9 of them weren't on metals."], "members": [{"member": "Na", "note": "Its own record lists a doubt.", "r²SCAN+rVV10": 0.632, "rev-vdW-DF2": 0.562, "PBEsol": 0.578, "HSE06": 0.56}, {"member": "Al", "note": "Its own record lists a doubt, and the adatom is only metastable on the surface. A rearranged structure has an adsorption energy of -2.50 eV in r²SCAN+rVV10.", "r²SCAN+rVV10": 0.37, "rev-vdW-DF2": 0.332, "PBEsol": 0.638, "HSE06": 0.274}, {"member": "Cr", "note": "Its own record lists a doubt, and the adatom is only metastable on the surface. A rearranged structure has an adsorption energy of -2.27 eV in r²SCAN+rVV10.", "r²SCAN+rVV10": 0.19, "rev-vdW-DF2": 0.15, "PBEsol": 0.126, "HSE06": 0.246}, {"member": "Co", "note": "Its own record lists a doubt.", "r²SCAN+rVV10": 0.827, "rev-vdW-DF2": 1.11, "PBEsol": 1.345}, {"member": "Cu", "note": "Its own record lists a doubt, and the adatom is only metastable on the surface. A rearranged structure has an adsorption energy of -2.33 eV in r²SCAN+rVV10.", "r²SCAN+rVV10": 0.239, "rev-vdW-DF2": 0.184, "PBEsol": 0.282, "HSE06": 0.236}, {"member": "Zn", "note": "Its own record lists a doubt.", "r²SCAN+rVV10": 0.587, "rev-vdW-DF2": 0.419, "PBEsol": 0.644, "HSE06": 0.416}, {"member": "Ga", "note": "Its own record lists a doubt.", "r²SCAN+rVV10": 0.397, "rev-vdW-DF2": 0.335, "PBEsol": 0.551, "HSE06": 0.25}, {"member": "Ag", "note": "Its own record lists a doubt.", "r²SCAN+rVV10": 0.24, "rev-vdW-DF2": 0.156, "PBEsol": 0.152, "HSE06": 0.217}, {"member": "In", "note": "Its own record lists a doubt.", "r²SCAN+rVV10": 0.346, "rev-vdW-DF2": 0.304, "PBEsol": 0.444, "HSE06": 0.279}, {"member": "Sn", "note": "Its own record lists a doubt, and the adatom is only metastable on the surface. A rearranged structure has an adsorption energy of -2.33 eV in r²SCAN+rVV10.", "r²SCAN+rVV10": 0.7, "rev-vdW-DF2": 0.793, "PBEsol": 0.967, "HSE06": 0.683}, {"member": "Sb", "note": "Its own record lists a doubt, and the adatom is only metastable on the surface. A rearranged structure has an adsorption energy of -1.33 eV in r²SCAN+rVV10.", "r²SCAN+rVV10": 0.035, "rev-vdW-DF2": 0.035, "PBEsol": 0.023}, {"member": "Au", "note": "Its own record lists a doubt.", "r²SCAN+rVV10": 0.081, "rev-vdW-DF2": 0.148, "PBEsol": 0.293, "HSE06": 0.08}, {"member": "Pb", "note": "Its own record lists a doubt, and the adatom is only metastable on the surface. A rearranged structure has an adsorption energy of -2.26 eV in r²SCAN+rVV10.", "r²SCAN+rVV10": 0.87, "rev-vdW-DF2": 0.853, "PBEsol": 1.006, "HSE06": 0.703}, {"member": "Bi", "note": "Its own record lists a doubt, and the adatom is only metastable on the surface. A rearranged structure has an adsorption energy of -1.15 eV in r²SCAN+rVV10.", "r²SCAN+rVV10": 0.035, "rev-vdW-DF2": 0.032, "PBEsol": 0.025, "HSE06": 0.002}], "agreement": {"margin": 0.02, "all methods": {"on_each_member's_sign": {"agree": 13, "disagree": 0, "too_close_to_tell": 1}, "on_each_pair's_order": {"agree": 74, "disagree": 8, "too_close_to_tell": 9}}, "rev-vdW-DF2 against r²SCAN+rVV10": {"on_each_member's_sign": {"agree": 14, "disagree": 0}, "on_each_pair's_order": {"agree": 84, "disagree": 1, "too_close_to_tell": 6}, "mean_difference": -0.00971, "mean_absolute_difference_as_percent_of_the_mean_size": 18.4, "mean_absolute_difference_in_changes_between_members_as_percent_of_their_mean_size": 32.2}, "PBEsol against r²SCAN+rVV10": {"on_each_member's_sign": {"agree": 14, "disagree": 0}, "on_each_pair's_order": {"agree": 81, "disagree": 6, "too_close_to_tell": 4}, "mean_difference": 0.109, "mean_absolute_difference_as_percent_of_the_mean_size": 35.7, "mean_absolute_difference_in_changes_between_members_as_percent_of_their_mean_size": 56.2}, "HSE06 against r²SCAN+rVV10": {"on_each_member's_sign": {"agree": 11, "disagree": 0, "too_close_to_tell": 1}, "on_each_pair's_order": {"agree": 57, "disagree": 3, "too_close_to_tell": 6}, "mean_difference": -0.0617, "mean_absolute_difference_as_percent_of_the_mean_size": 18.2, "mean_absolute_difference_in_changes_between_members_as_percent_of_their_mean_size": 27.8}}}, {"quantity": "adsorption energy, in eV", "methods_and_checks": ["Plane-wave PAW in the DFT code. Sites and paths were searched on a learned potential that was corrected to each member's first method, and were converged in every semilocal one, while any hybrid's values are single points. An adsorption energy is from the clean slab and the free atom, and is negative where the atom binds. Against 26 measured adsorption energies of metal atoms, nearly all on metals, r²SCAN+rVV10's median error is 26% (0.53 eV; always guessing the measured median gives 15%), and it binds too strongly in 21. That misses our mark of 10%."], "members": [{"member": "Na", "note": "Its own record lists a doubt.", "r²SCAN+rVV10": -2.379, "rev-vdW-DF2": -2.164, "PBEsol": -2.388, "HSE06+D3(BJ)": -2.442}, {"member": "Mg", "note": "Its own record lists a doubt, and the adatom is only metastable on the surface. A rearranged structure has an adsorption energy of -2.35 eV in r²SCAN+rVV10.", "r²SCAN+rVV10": -1.255, "rev-vdW-DF2": -0.946, "PBEsol": -1.425, "HSE06+D3(BJ)": -1.134}, {"member": "Al", "note": "Its own record lists a doubt, and the adatom is only metastable on the surface. A rearranged structure has an adsorption energy of -2.50 eV in r²SCAN+rVV10.", "r²SCAN+rVV10": -1.709, "rev-vdW-DF2": -1.82, "PBEsol": -2.362, "HSE06+D3(BJ)": -1.888}, {"member": "Si", "note": "Its own record lists a doubt, and the adatom is only metastable on the surface. A rearranged structure has an adsorption energy of -2.81 eV in r²SCAN+rVV10.", "r²SCAN+rVV10": -2.082, "rev-vdW-DF2": -2.144, "PBEsol": -2.697, "HSE06+D3(BJ)": -2.143}, {"member": "Ti", "note": "Its own record lists a doubt, and the adatom is only metastable on the surface. A rearranged structure has an adsorption energy of -5.01 eV in r²SCAN+rVV10.", "r²SCAN+rVV10": -3.421, "rev-vdW-DF2": -3.63, "PBEsol": -4.362, "HSE06+D3(BJ)": -3.352}, {"member": "V", "note": "Its own record lists a doubt, and the adatom is only metastable on the surface. A rearranged structure has an adsorption energy of -3.66 eV in r²SCAN+rVV10.", "r²SCAN+rVV10": -3.32, "rev-vdW-DF2": -3.313, "PBEsol": -3.956, "HSE06+D3(BJ)": -3.224}, {"member": "Cr", "note": "Its own record lists a doubt, and the adatom is only metastable on the surface. A rearranged structure has an adsorption energy of -2.27 eV in r²SCAN+rVV10.", "r²SCAN+rVV10": -1.944, "rev-vdW-DF2": -1.848, "PBEsol": -2.398, "HSE06+D3(BJ)": -2.023}, {"member": "Mn", "note": "Its own record lists a doubt, and the adatom is only metastable on the surface. A rearranged structure has an adsorption energy of -2.83 eV in r²SCAN+rVV10.", "r²SCAN+rVV10": -1.647, "rev-vdW-DF2": -1.448, "PBEsol": -2.061, "HSE06+D3(BJ)": -1.456}, {"member": "Fe", "note": "Its own record lists a doubt, and the adatom is only metastable on the surface. A rearranged structure has an adsorption energy of -3.23 eV in r²SCAN+rVV10.", "r²SCAN+rVV10": -2.933, "rev-vdW-DF2": -3.226, "PBEsol": -4.213, "HSE06+D3(BJ)": -1.542}, {"member": "Co", "note": "Its own record lists a doubt.", "r²SCAN+rVV10": -3.479, "rev-vdW-DF2": -4.038, "PBEsol": -5.074, "HSE06+D3(BJ)": -2.281}, {"member": "Ni", "note": "Its own record lists a doubt, and the adatom is only metastable on the surface.", "r²SCAN+rVV10": -4.19, "rev-vdW-DF2": -4.147, "PBEsol": -5.07, "HSE06+D3(BJ)": -3.127}, {"member": "Cu", "note": "Its own record lists a doubt, and the adatom is only metastable on the surface. A rearranged structure has an adsorption energy of -2.33 eV in r²SCAN+rVV10.", "r²SCAN+rVV10": -2.216, "rev-vdW-DF2": -1.755, "PBEsol": -2.496, "HSE06+D3(BJ)": -1.792}, {"member": "Zn", "note": "Its own record lists a doubt.", "r²SCAN+rVV10": -0.427, "rev-vdW-DF2": -0.184, "PBEsol": -0.529, "HSE06+D3(BJ)": -0.398}, {"member": "Ga", "note": "Its own record lists a doubt.", "r²SCAN+rVV10": -1.669, "rev-vdW-DF2": -1.722, "PBEsol": -2.164, "HSE06+D3(BJ)": -1.831}, {"member": "Ge", "note": "Its own record lists a doubt, and the adatom is only metastable on the surface. A rearranged structure has an adsorption energy of -2.36 eV in r²SCAN+rVV10.", "r²SCAN+rVV10": -1.721, "rev-vdW-DF2": -1.787, "PBEsol": -2.309, "HSE06+D3(BJ)": -1.722}, {"member": "Zr", "note": "Its own record lists a doubt, and the adatom is only metastable on the surface. A rearranged structure has an adsorption energy of -6.52 eV in r²SCAN+rVV10.", "r²SCAN+rVV10": -4.066, "rev-vdW-DF2": -4.271, "PBEsol": -5.059, "HSE06+D3(BJ)": -4.233}, {"member": "Nb", "note": "Its own record lists a doubt, and the adatom is only metastable on the surface. A rearranged structure has an adsorption energy of -5.24 eV in r²SCAN+rVV10.", "r²SCAN+rVV10": -3.649, "rev-vdW-DF2": -3.844, "PBEsol": -4.521, "HSE06+D3(BJ)": -3.762}, {"member": "Mo", "note": "Its own record lists a doubt, and the adatom is only metastable on the surface.", "r²SCAN+rVV10": -3.021, "rev-vdW-DF2": -3.75, "PBEsol": -4.551, "HSE06+D3(BJ)": -3.041}, {"member": "Rh", "note": "Its own record lists a doubt, and the adatom is only metastable on the surface. A rearranged structure has an adsorption energy of -4.95 eV in r²SCAN+rVV10.", "r²SCAN+rVV10": -4.696, "rev-vdW-DF2": -4.931, "HSE06+D3(BJ)": -4.323}, {"member": "Pd", "note": "Its own record lists a doubt, and the adatom is only metastable on the surface. A rearranged structure has an adsorption energy of -4.09 eV in r²SCAN+rVV10.", "r²SCAN+rVV10": -3.93, "HSE06+D3(BJ)": -3.506}, {"member": "Ag", "note": "Its own record lists a doubt.", "r²SCAN+rVV10": -1.53, "rev-vdW-DF2": -1.167, "PBEsol": -1.609, "HSE06+D3(BJ)": -1.372}, {"member": "In", "note": "Its own record lists a doubt.", "r²SCAN+rVV10": -1.721, "rev-vdW-DF2": -1.742, "PBEsol": -2.012, "HSE06+D3(BJ)": -1.805}, {"member": "Sn", "note": "Its own record lists a doubt, and the adatom is only metastable on the surface. A rearranged structure has an adsorption energy of -2.33 eV in r²SCAN+rVV10.", "r²SCAN+rVV10": -1.335, "rev-vdW-DF2": -1.541, "PBEsol": -1.906, "HSE06+D3(BJ)": -1.468}, {"member": "Sb", "note": "Its own record lists a doubt, and the adatom is only metastable on the surface. A rearranged structure has an adsorption energy of -1.33 eV in r²SCAN+rVV10.", "r²SCAN+rVV10": -0.154, "rev-vdW-DF2": -0.175, "PBEsol": -0.08, "HSE06+D3(BJ)": -0.226}, {"member": "Hf", "note": "Its own record lists a doubt, and the adatom is only metastable on the surface. A rearranged structure has an adsorption energy of -7.16 eV in r²SCAN+rVV10.", "r²SCAN+rVV10": -3.909, "rev-vdW-DF2": -3.836, "PBEsol": -5.073, "HSE06+D3(BJ)": -3.731}, {"member": "Ta", "note": "Its own record lists a doubt, and the adatom is only metastable on the surface. A rearranged structure has an adsorption energy of -6.63 eV in r²SCAN+rVV10.", "r²SCAN+rVV10": -4.044, "rev-vdW-DF2": -4.169, "PBEsol": -5.172, "HSE06+D3(BJ)": -4.01}, {"member": "W", "note": "Its own record lists a doubt, and the adatom is only metastable on the surface. A rearranged structure has an adsorption energy of -5.11 eV in r²SCAN+rVV10.", "r²SCAN+rVV10": -3.805, "rev-vdW-DF2": -4.303, "PBEsol": -5.03, "HSE06+D3(BJ)": -3.707}, {"member": "Re", "note": "Its own record lists a doubt, and the adatom is only metastable on the surface. A rearranged structure has an adsorption energy of -5.35 eV in r²SCAN+rVV10.", "r²SCAN+rVV10": -4.291, "rev-vdW-DF2": -4.335, "PBEsol": -5.398, "HSE06+D3(BJ)": -3.799}, {"member": "Os", "note": "Its own record lists a doubt, and the adatom is only metastable on the surface. A rearranged structure has an adsorption energy of -6.17 eV in r²SCAN+rVV10.", "r²SCAN+rVV10": -5.849, "rev-vdW-DF2": -6.008, "PBEsol": -6.964, "HSE06+D3(BJ)": -5.331}, {"member": "Ir", "note": "Its own record lists a doubt, and the adatom is only metastable on the surface.", "r²SCAN+rVV10": -5.946, "rev-vdW-DF2": -5.996, "PBEsol": -6.884, "HSE06+D3(BJ)": -5.487}, {"member": "Pt", "note": "Its own record lists a doubt, and the adatom is only metastable on the surface. A rearranged structure has an adsorption energy of -5.42 eV in r²SCAN+rVV10.", "r²SCAN+rVV10": -5.039, "rev-vdW-DF2": -4.876, "PBEsol": -5.523, "HSE06+D3(BJ)": -4.671}, {"member": "Au", "note": "Its own record lists a doubt.", "r²SCAN+rVV10": -1.965, "rev-vdW-DF2": -1.732, "PBEsol": -2.28, "HSE06+D3(BJ)": -1.742}, {"member": "Pb", "note": "Its own record lists a doubt, and the adatom is only metastable on the surface. A rearranged structure has an adsorption energy of -2.26 eV in r²SCAN+rVV10.", "r²SCAN+rVV10": -1.516, "rev-vdW-DF2": -1.633, "PBEsol": -1.946, "HSE06+D3(BJ)": -1.655}, {"member": "Bi", "note": "Its own record lists a doubt, and the adatom is only metastable on the surface. A rearranged structure has an adsorption energy of -1.15 eV in r²SCAN+rVV10.", "r²SCAN+rVV10": -0.179, "rev-vdW-DF2": -0.197, "PBEsol": -0.099, "HSE06+D3(BJ)": -0.253}], "agreement": {"margin": 0.02, "all methods": {"on_each_member's_sign": {"agree": 34, "disagree": 0}, "on_each_pair's_order": {"agree": 489, "disagree": 61, "too_close_to_tell": 11}}, "HSE06+D3(BJ) against r²SCAN+rVV10": {"on_each_member's_sign": {"agree": 34, "disagree": 0}, "on_each_pair's_order": {"agree": 513, "disagree": 41, "too_close_to_tell": 7}, "mean_difference": 0.193, "mean_absolute_difference_as_percent_of_the_mean_size": 9.7, "mean_absolute_difference_in_changes_between_members_as_percent_of_their_mean_size": 22.5}, "rev-vdW-DF2 against r²SCAN+rVV10": {"on_each_member's_sign": {"agree": 33, "disagree": 0}, "on_each_pair's_order": {"agree": 494, "disagree": 21, "too_close_to_tell": 13}, "mean_difference": -0.0476, "mean_absolute_difference_as_percent_of_the_mean_size": 7.0, "mean_absolute_difference_in_changes_between_members_as_percent_of_their_mean_size": 16.1}, "PBEsol against r²SCAN+rVV10": {"on_each_member's_sign": {"agree": 32, "disagree": 0}, "on_each_pair's_order": {"agree": 466, "disagree": 18, "too_close_to_tell": 12}, "mean_difference": -0.663, "mean_absolute_difference_as_percent_of_the_mean_size": 24.9, "mean_absolute_difference_in_changes_between_members_as_percent_of_their_mean_size": 30.9}}}, {"quantity": "barrier for hopping, in any other direction, in eV", "methods_and_checks": ["Plane-wave PAW in the DFT code. Sites and paths were searched on a learned potential that was corrected to each member's first method, and were converged in every semilocal one, while any hybrid's values are single points. A barrier for hopping is the highest saddle on the lowest route that was found from the adatom's lowest site to a copy of it, less that site's energy. On flat faces, mostly of metals, r²SCAN+rVV10's barriers have a median error of 26% against 87 measurements, which misses our mark of 20%. Only 9 of them weren't on metals."], "members": [{"member": "Cr", "note": "Its own record lists a doubt, and the adatom is only metastable on the surface. A rearranged structure has an adsorption energy of -2.27 eV in r²SCAN+rVV10.", "PBEsol": 0.293}, {"member": "Ag", "note": "Its own record lists a doubt.", "r²SCAN+rVV10": 0.665, "rev-vdW-DF2": 0.536, "PBEsol": 0.458, "HSE06": 0.538}, {"member": "In", "note": "Its own record lists a doubt.", "r²SCAN+rVV10": 0.385, "rev-vdW-DF2": 0.344, "PBEsol": 0.444, "HSE06": 0.322}, {"member": "Sn", "note": "Its own record lists a doubt, and the adatom is only metastable on the surface. A rearranged structure has an adsorption energy of -2.33 eV in r²SCAN+rVV10.", "r²SCAN+rVV10": 0.751, "rev-vdW-DF2": 0.842, "PBEsol": 1.008, "HSE06": 0.752}, {"member": "Sb", "note": "Its own record lists a doubt, and the adatom is only metastable on the surface. A rearranged structure has an adsorption energy of -1.33 eV in r²SCAN+rVV10.", "r²SCAN+rVV10": 0.044, "rev-vdW-DF2": 0.046, "PBEsol": 0.035}, {"member": "Au", "note": "Its own record lists a doubt.", "r²SCAN+rVV10": 0.866, "rev-vdW-DF2": 0.857, "PBEsol": 0.858, "HSE06": 0.868}, {"member": "Bi", "note": "Its own record lists a doubt, and the adatom is only metastable on the surface. A rearranged structure has an adsorption energy of -1.15 eV in r²SCAN+rVV10.", "r²SCAN+rVV10": 0.05, "rev-vdW-DF2": 0.05, "PBEsol": 0.045, "HSE06": 0.003}], "agreement": {"margin": 0.02, "all methods": {"on_each_member's_sign": {"agree": 5, "disagree": 0, "too_close_to_tell": 1}, "on_each_pair's_order": {"agree": 12, "disagree": 1, "too_close_to_tell": 2}}, "r²SCAN+rVV10 against PBEsol": {"on_each_member's_sign": {"agree": 6, "disagree": 0}, "on_each_pair's_order": {"agree": 12, "disagree": 1, "too_close_to_tell": 2}, "mean_difference": -0.0145, "mean_absolute_difference_as_percent_of_the_mean_size": 19.1, "mean_absolute_difference_in_changes_between_members_as_percent_of_their_mean_size": 34.5}, "rev-vdW-DF2 against PBEsol": {"on_each_member's_sign": {"agree": 6, "disagree": 0}, "on_each_pair's_order": {"agree": 12, "disagree": 0, "too_close_to_tell": 3}, "mean_difference": -0.0288, "mean_absolute_difference_as_percent_of_the_mean_size": 12.7, "mean_absolute_difference_in_changes_between_members_as_percent_of_their_mean_size": 21.3}, "HSE06 against PBEsol": {"on_each_member's_sign": {"agree": 4, "disagree": 0, "too_close_to_tell": 1}, "on_each_pair's_order": {"agree": 8, "disagree": 1, "too_close_to_tell": 1}, "mean_difference": -0.066, "mean_absolute_difference_as_percent_of_the_mean_size": 18.1, "mean_absolute_difference_in_changes_between_members_as_percent_of_their_mean_size": 34.4}}}]}